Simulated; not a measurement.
{"formula": "Cs2BiPuO6", "space_group": "Fm-3m", "property": "band gap", "method": {"name": "HSE06, without phonons or spin–orbit coupling", "program": "dft", "known_error": "We have no test on such magnets, and in our tests on four magnetic dioxides of actinides HSE06 missed the measured gap by 0.3 eV on average."}, "notes": ["Whether the gap is direct is judged in the zone of the magnetic cell, which is twice as large as the crystal's primitive cell and folds its bands.", "Spin–orbit coupling, which is left out, splits a partly filled f shell, and may change this gap markedly.", "The remaining notes are on the crystal's structure and ground state.", "A partly filled 5f shell has several states in r²SCAN, and a calculation can end in one that is up to 0.1 eV per atom above the lowest, with another gap and another ranking of the magnetic orders.", "r²SCAN puts the filled 5f levels of plutonium too high and the empty ones too low, so the real gap may be much wider than r²SCAN's, as it was by 1.5 to 2 eV in our tests of three dioxides.", "r²SCAN can choose the wrong magnetic order, or give one to a crystal that really has none."], "caution": "The crystal's structure or ground state is in some doubt; see the notes after the results.", "values": {"band_gap_eV": 2.31, "gap_type": "indirect", "least_direct_gap_eV": 2.52, "band_gap_with_spin_orbit_eV": null}, "structure": {"cell": {"a": 8.829}, "sites": [["Cs", "8c", 0.25, 0.25, 0.25], ["Bi", "4a", 0, 0, 0], ["Pu", "4b", 0.5, 0.5, 0.5], ["O", "24e", 0.2707, 0, 0]], "relaxed_in": "r²SCAN", "starting_structure": "a calculated one from the Alexandria database"}, "ground_state": {"method": "r²SCAN", "program": "dft", "energy_above_hull_meV_per_atom": 35, "band_gap_eV": 1.66, "band_gap_with_spin_orbit_eV": 1.0, "magnetic_order": "antiferromagnetic"}, "notes_on_the_results": {"notes": ["HSE06 with spin–orbit coupling isn't set up here for magnets. The change that the coupling makes in r²SCAN would leave a gap of 1.66 eV, but what it does to this partly filled shell there needn't hold in HSE06.", "The remaining notes are on the crystal's structure and ground state.", "The ground state's moments on plutonium are the spins alone, without the orbital moments that spin–orbit coupling brings. The real moments on plutonium, and their order, may be quite different, or they may vanish."]}, "run_times": {"this_property": ["HSE06 single point with band energies (20 atoms, 25 k-points, bands at 4 k-points, spin-polarised): 5.7 min on 16 vCPUs (Intel Xeon).", "PBEsol+U single point, 2 runs (20 atoms, 16 k-points, spin-polarised): 15 to 30 s each on 4 vCPUs (Intel Xeon).", "PBEsol+U search for the lowest filling of the orbitals (20 atoms, 16 k-points, spin-polarised, light settings): 19 s on 4 vCPUs (Intel Xeon).", "HSE06 single point (20 atoms, 25 k-points, spin-polarised): 2.5 min on 16 vCPUs (Intel Xeon).", "Together these used 2.3 vCPU-hours."]}}